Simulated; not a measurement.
{"formula": "Y5Ge3", "space_group": "P6_3/mcm", "property": "Raman spectrum", "method": {"name": "harmonic modes at Γ, from force constants by perturbation theory in r²SCAN", "program": "The DFT code, with our own scripts for the modes and their symmetries", "known_error": "In our tests on 8 metals, half of 23 measured Raman lines were met within 2.1%, but three were 13 to 15% off."}, "notes": ["The lines' areas aren't calculated.", "The k-points can move a metal's low modes far: in our tests a denser mesh raised one by half in one metal, and made a large imaginary one real in another."], "caution": "Some of these results are doubtful; see the notes after them.", "values": {"lines_allowed_by_symmetry": 10, "strongest_line_cm-1": null, "strongest_line_percent_of_area": null, "strongest_line_efficiency_1e-9_per_cm_per_sr": null, "total_efficiency_1e-9_per_cm_per_sr": null, "lines": [{"frequency_cm-1": 36, "symmetry": "E1g", "kinetic_energy_and_motion": "Y 73%, Ge 27%"}, {"frequency_cm-1": 94, "symmetry": "E2g", "kinetic_energy_and_motion": "Y 97%"}, {"frequency_cm-1": 99, "symmetry": "E1g", "kinetic_energy_and_motion": "Y 81%, Ge 19%"}, {"frequency_cm-1": 105, "symmetry": "E2g", "kinetic_energy_and_motion": "Y 65%, Ge 35%"}, {"frequency_cm-1": 148, "symmetry": "A1g", "kinetic_energy_and_motion": "Ge 51%, Y 49%"}, {"frequency_cm-1": 150, "symmetry": "E1g", "kinetic_energy_and_motion": "Ge 54%, Y 46%; stretches Y–Ge"}, {"frequency_cm-1": 160, "symmetry": "E2g", "kinetic_energy_and_motion": "Y 51%, Ge 49%"}, {"frequency_cm-1": 172, "symmetry": "E2g", "kinetic_energy_and_motion": "Ge 75%, Y 25%; stretches Y–Ge"}, {"frequency_cm-1": 181, "symmetry": "A1g", "kinetic_energy_and_motion": "Y 51%, Ge 49%; stretches Y–Ge"}, {"frequency_cm-1": 202, "symmetry": "E2g", "kinetic_energy_and_motion": "Y 62%, Ge 38%; stretches Y–Ge"}], "optical_modes_by_where_symmetry_allows_them": {"Raman": "2A1g + 3E1g + 5E2g", "infrared": "2A2u + 4E1u", "neither Raman nor infrared": "3A2g + B1g + 3B1u + 2B2g + 2B2u + 3E2u"}}, "structure": {"cell": {"a": 8.497, "c": 6.441}, "sites": [["Y", "4d", "1/3", "2/3", 0], ["Y", "6g", 0.2429, 0, 0.25], ["Ge", "6g", 0.607, 0, 0.25]], "relaxed_in": "r²SCAN", "starting_structure": "a calculated one from the Materials Project"}, "ground_state": {"method": "r²SCAN", "program": "dft", "energy_above_hull_meV_per_atom": 0, "magnetic_order": "none"}, "notes_on_the_results": {"notes": ["In r²SCAN the crystal has no gap, so any laser would be in resonance.", "A separate calculation of its harmonic spectrum, by frozen waves, found no imaginary mode at its own wavevectors."]}, "run_times": {"this_property": ["r²SCAN DFPT Γ-point phonons with their ground state (16 atoms, 288 k-points): 9.3 min on 16 vCPUs (AMD EPYC)."]}}